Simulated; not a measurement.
{"formula": "Pr2BiO2", "space_group": "I4/mmm", "property": "electric field gradients and quadrupole couplings", "method": {"name": "r²SCAN", "program": "our DFT code", "known_error": "In our tests on 74 crystals, 83 quadrupole couplings of various elements lay typically 10% from the measured ones, and within 25% four times in five, though small ones can be far off."}, "notes": ["The gradients are for atoms at rest. Vzz is the tensor's principal value of largest size. A coupling is the size of eQVzz/h, for the isotope's tabulated quadrupole moment Q (Stone, IAEA, INDC(NDS)-0833, 2021, and for Bi arXiv:2503.19488). The gradients are calculated with harder PAW data than usual, which can change the gradients at elements other than Bi by about a tenth.", "Spin–orbit coupling is left out, which can move the gradients at and beside Bi. In our tests it moved some heavy elements' by next to nothing, and Bi's in Bi₂Se₃ by over half.", "In our tests on five metals of lanthanides with 4f in the core, each relaxed in both codes, our DFT code's and VASP's gradients at atoms other than the lanthanide and Pt differed by up to a quarter, and small ones and their asymmetries by more.", "Any hyperfine field from the 4f moments of Pr is left out.", "The remaining notes are on the crystal's structure and ground state.", "Pr is calculated as trivalent, with its 4f electrons held in the core, so their moment and levels are left out. Its PAW file is pslibrary's, regenerated with an added f projector that was set by agreement with VASP.", "The ground state's values with spin–orbit coupling are our DFT code's without it, plus the changes that VASP finds in r²SCAN, since our DFT code can't add it with our PAW files that hold 4f electrons in the core."], "caution": "Some of these results are doubtful; see the notes after them.", "values": {"sites": {"Pr": {"Vzz_1e21_V_per_m2": null}, "Bi": {"Vzz_1e21_V_per_m2": -82.4, "asymmetry": 0.0, "Vzz_axis": "along c", "isotope": "209Bi", "quadrupole_coupling_size_MHz": 841, "highest_NQR_line_MHz": 140}, "O": {"Vzz_1e21_V_per_m2": 0.85, "asymmetry": 0.0, "isotope": "17O", "quadrupole_coupling_size_MHz": 0.527, "highest_NQR_line_MHz": 0.158}}}, "structure": {"cell": {"a": 4.046, "c": 14.095}, "sites": [["Pr", "4e", 0, 0, 0.3353], ["Bi", "2a", 0, 0, 0], ["O", "4d", 0, 0.5, 0.25]], "relaxed_in": "r²SCAN", "starting_structure": "a calculated one from the Materials Project"}, "ground_state": {"method": "r²SCAN", "program": "our DFT code", "energy_above_hull_meV_per_atom": 0, "magnetic_order_without_4f_moments": "none"}, "notes_on_the_results": {"notes": ["In 10²¹ V/m², Vzz comes out as +5.65 (asymmetry 0.00) at Pr. That isn't given as a value, since the 4f electrons are frozen as a round shell, which leaves out their own gradient.", "By Löwdin's projections, Bi's p orbital along the axis of Vzz holds 1.48 electrons, and the two across it 1.17 each on average. These counts move charge from anions to cations, so they compare only between sites with like neighbours, and to about 0.03 electron. In our tests such counts followed large changes of a gradient, but not always those of about 10%.", "At O, a coarser mesh of k-points may change the gradient by up to a quarter, or by 0.04 × 10²¹ V/m² where it is small."]}, "run_times": {"this_property": ["Our DFT code, r²SCAN single point with electric field gradients, 2 runs (5 atoms, 800 eV cutoff): 17 s (1,728 k-points) and 26 s (3,200 k-points) on 4 vCPUs (AMD EPYC).", "Our DFT code, r²SCAN single point (5 atoms, 800 k-points): 12 s on 4 vCPUs (AMD EPYC).", "Together these used 3.7 vCPU-minutes."]}}